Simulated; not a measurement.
{"formula": "BaZn2V2O8", "space_group": "P-3", "property": "effective masses", "method": {"name": "r²SCAN without spin–orbit coupling or phonons, as the bare bands' conductivity masses, averaged over each edge's carriers at 300 K", "program": "The DFT code and BoltzTraP2 26.3.1"}, "notes": ["A carrier's mass is the harmonic mean over directions.", "The distance to the next band is the least at one k-point, among the states within 0.1 eV of the edge.", "The remaining notes are on the crystal's structure and ground state.", "In our tests on thirteen oxides of pentavalent V, the gap in r²SCAN was from 13% narrower than the measured one to 30% wider, and more often wider."], "caution": "Some of these results are doubtful; see the notes after them.", "structure": {"cell": {"a": 5.553, "c": 8.146}, "sites": [["Ba", "1a", 0, 0, 0], ["Zn", "2d", "1/3", "2/3", 0.2915], ["V", "2d", "1/3", "2/3", 0.7284], ["O", "2d", "1/3", "2/3", 0.524], ["O", "6g", 0.0187, 0.4066, 0.8026]], "relaxed_in": "r²SCAN", "starting_structure": "a calculated one, made by putting other elements into a structure from the Materials Project or the Crystallography Open Database and relaxing it with the learned potential PET-OMat"}, "values": {"electron_mass_mₑ": 7.5, "electron_masses_by_direction_mₑ": {"in the ab plane": 6.0, "along c": 15}, "electron_density_of_states_mass_mₑ": 14, "effective_density_of_conduction_states_at_300_K_per_cm3": 1.3e+21, "conduction_bottom_at": "L", "distance_to_the_next_conduction_band_eV": 0.0, "hole_mass_mₑ": 6.8, "hole_masses_by_direction_mₑ": {"in the ab plane": 11, "along c": 3.8}, "hole_density_of_states_mass_mₑ": 13, "effective_density_of_valence_states_at_300_K_per_cm3": 1.2e+21, "valence_top_at": "A", "distance_to_the_next_valence_band_eV": 0.0}, "ground_state": {"method": "r²SCAN", "program": "dft", "energy_above_hull_meV_per_atom": 1, "magnetic_order": "none"}, "notes_on_the_results": {"notes": ["Two bands meet at the valence top."], "on_the_method": {"known_error": "We have no test on bands as narrow as its electrons' and holes', whose masses depend strongly on the functional, and whose real carriers often hop as small polarons."}}, "run_times": {"this_property": ["r²SCAN single point with band energies (13 atoms, 48 k-points, bands at 52 k-points): 11 s on 4 vCPUs (AMD EPYC).", "r²SCAN single point with band energies, 4 runs (13 atoms, 48 k-points): from 7 s (bands at 261 k-points) to 19 s (bands at 320 k-points) on 16 vCPUs (AMD EPYC), summing to 50 s.", "BoltzTraP2, band interpolation and Boltzmann transport (13 atoms, 10 bands, 570 irreducible k-points): 11 s on 4 vCPUs (AMD EPYC).", "Together these used 15 vCPU-minutes."]}}